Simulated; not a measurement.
{"formula": "Y2Rh2CuSi3", "space_group": "Amm2", "property": "surface energy and work function", "of": {"face": "(0 0 1)", "terminations": ["Cu, with Si at 1.10 Å beneath it as cut", "Y, with Si at 1.17 Å, 2 Rh at 2.47 Å, Si at 3.75 Å, Y at 4.95 Å and Si at 6.15 Å beneath it as cut"]}, "method": {"name": "r²SCAN on a slab", "program": "dft", "known_error": "In our r²SCAN tests, work functions were 0.2 eV too low on average and up to 0.7 (37 faces of 16 crystals), and five elements' mean surface energies within 21% of measurement; compounds' are untested."}, "notes": ["The surface stress is rough: in our test on one face of a metal, it went from 0.8 to 1.9 N/m with the mesh and the thickness.", "The cut breaks 24.6 Y–Cu (3.08 Å), 12.3 Y–Si (3.04 Å) and 6.1 Cu–Si (2.34 Å) bonds per nm², for the two new faces together.", "The slab's two sides differ, so its energy and stress are their means, and any pair of numbers is in the order of the terminations.", "The slab is bare and stoichiometric. A learned potential (PET-OMat) chose its cut and starting positions, from which r²SCAN relaxed it, with its middle held. A reconstruction may have been missed, and no other thickness was tried."], "values": {"mean_surface_energy_J_per_m2": 1.73, "work_function_eV": [3.87, 2.86], "mean_tensile_surface_stress_averaged_over_directions_N_per_m": 0.3, "outer_atoms_move_out_from_slab_middle_A": [{"Cu": -0.17}, {"Y": -0.25}]}, "structure": {"cell": {"a": 4.041, "b": 4.026, "c": 16.835}, "sites": [["Y", "2a", 0, 0, 0], ["Y", "2b", 0.5, 0, 0.2058], ["Rh", "2a", 0, 0, 0.3529], ["Rh", "2b", 0.5, 0, 0.8522], ["Cu", "2a", 0, 0, 0.6365], ["Si", "2a", 0, 0, 0.7755], ["Si", "2b", 0.5, 0, 0.4284], ["Si", "2b", 0.5, 0, 0.5709]], "relaxed_in": "r²SCAN", "starting_structure": "a guess, made by putting other elements into another crystal's structure, and relaxing or resizing it with learned potentials", "slab": {"atoms": 16, "thickness_A": 16.8, "surface_cell": {"a": 4.03, "b": 4.04, "gamma": 90.0}}}, "ground_state": {"method": "r²SCAN", "program": "dft", "energy_above_hull_meV_per_atom": 0, "magnetic_order": "none"}, "notes_on_the_results": {"notes": ["Another cut of this face gives 1.63 J/m², as the mean of its two sides."]}, "run_times": {"this_property": ["The learned potential PET-OMat, first guess at the structure, which DFT may not use (8 atoms): 12 s on 4 vCPUs (AMD EPYC).", "The learned potential PET-OMat, screening and relaxations of candidate slabs, 4 runs (at most 112 atoms): from 24 s (1 face) to 3.0 min (14 faces) on 16 vCPUs, summing to 4.7 min.", "r²SCAN relaxation in a fixed cell, 5 runs (cell with vacuum): from 23 s (16 atoms, 81 k-points, 4 steps) to 2.4 min (24 atoms, 45 k-points, 6 steps) on 16 vCPUs (Intel Xeon), summing to 6.0 min.", "r²SCAN single point, 9 runs: from 29 s (16 atoms, 196 k-points, cell with vacuum) to 2.1 min (24 atoms, 98 k-points, cell with vacuum) on 16 vCPUs (Intel Xeon), summing to 8.8 min.", "Together these used 5.2 vCPU-hours.", "These runs were for 5 cuts of its faces together."]}}